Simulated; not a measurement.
{"capacitor": "A film of polar (Pca2₁) ZrO₂ (001), 8 cation planes thick, at the polar bulk's lattice, between Ti-ended TiC(111) electrodes", "model": "It's a periodic stack at 0 K, which starts as one domain with abrupt, coherent interfaces, though the search may move their outermost anions. One slab of the electrode joins the film's top to the next image's bottom, which shorts the capacitor. The cell's area is 80.0 Å², each plane has 6 of the film's cations, and the electrodes are strained onto it. Unless a change is named, the film starts stoichiometric, with each face ending in half of a plane of O, one for each outermost cation. Polarisation is counted from the cubic fluorite's, with every O kept between its two planes of cations.", "method": "Plane-wave PAW DFT in VASP 6.6.1 at 520 eV, with 2 irreducible k-points, Gaussian smearing of 0.15 eV and no spin. For each face the learned potential PET-MAD proposed structures, from a basin-hopping search of the registry and the outermost atoms' places, at one orientation of the electrode. Where it found several low ones, they were ranked by three DFT steps each, in a film of 6 cation planes whose middle was held as in the bulk. The whole stack's atoms and its third cell vector were then relaxed in r²SCAN+rVV10, with PET-MAD proposing the steps. Every other method is a single point on that structure. A barrier is the distance from the Fermi level to the film's band edge, extrapolated to its outermost cations along the straight line of the electrostatic potential at its middle's atoms, whose slope is the field. In a polar (001) fluorite that line is fitted with a tail from each face, which falls to 31% a plane, so its field is the one that the middle would have without the faces' distortions. r²SCAN+rVV10's edges are those of a crystal that repeats the film's middle, on a Γ-centred mesh and without spin–orbit coupling. Each other method's edges are those, moved by its difference from r²SCAN+rVV10 in the bulk. r²SCAN+rVV10, PBEsol, LDA and RPBE, whose gaps are too small, are each self-consistent in the whole stack, as is TASK, whose gap is wider. The values with HSE06's edges keep r²SCAN+rVV10's potential and Fermi level in the stack. The polarisation is the Berry phase of the crystal that repeats the middle, and the displacement field adds the electrons' response to the film's field, by PBEsol's optical permittivity. A layer's offset is null where it lacks a fifth or more of the bulk's anions. A contact is a pair within 1.2 times the sum of its covalent radii, and isn't a bond where anions lie between two metals.", "known_errors": "These ideal interfaces miss our marks against measured ones, which are rough, oxidised and full of defects. Our 52 barriers with HSE06's edges are a mean of 0.6 eV (28%) off, counting three that we couldn't calculate as wholly wrong, and their changes between electrodes 0.47 eV (94%), with 71% of signs right. In GaN the Fermi level always came out too near the valence band, by up to 1.2 eV. In our own tests, HSE06 in the whole stack differed from its edges alone by a mean of 0.15 eV, and by up to 0.7 (25%). An electrode twice as thick moved two stacks' barriers by up to 0.07 eV (3%), and Quantum ESPRESSO matched VASP's PBEsol barriers to a mean of 0.01 eV (under 1%). The barriers' changes on switching also miss our mark. Eight are a mean of 0.7 eV (130%) from measured ones, which is worse than guessing no change. SrRuO₃'s screening length on BaTiO₃ is 2.1 and 3.4 times two measured ones. An electrode twice as thick moved two stacks' changes by 0.05 eV (14 and 10%). Faces of nearly the same energy can have very different barriers, and the search can miss a lower one. Between HfO₂, Hf₀.₅Zr₀.₅O₂ and ZrO₂ on one electrode, beyond the usual shift between those films, 30% of the barriers differed by over 0.25 eV (14% of their mean), and the worst by 2.5 eV, which can reverse the change on switching. So such a difference may come from the face that was found, and not from the film or electrode.", "numerical_checks": "The relaxation took 15 DFT points, and left a largest force of 0.049 eV/Å. With the faces' tails fitted, r²SCAN+rVV10's voltage across the film, as the top's barrier less the bottom's, is -0.13 V, where a plain line gives 0.11. A single point with spin ended with moments of up to 0.17 µB, on Zr, and an energy 0.029 eV a cell lower. A finer k-mesh moves PBEsol's barriers by up to 0.004 eV (0.1% of its gap), and the voltage across the film from -0.113 to -0.106 V (by 6%). Spin moves r²SCAN+rVV10's barriers by up to 0.005 eV (0.1% of its gap), and the voltage across the film from -0.125 to -0.129 V (by 3%).", "the_film's_bulk": {"lattice": "stress-free", "atoms_in_its_cell": 12, "that_cell's_r²SCAN+rVV10_edges_A": [5.269, 5.059, 5.081], "angles_deg": [90.0, 90.0, 90.0], "gaps_eV": {"r²SCAN+rVV10": 4.39, "PBEsol": 3.83, "LDA": 3.79, "RPBE": 3.93, "TASK": 5.1, "HSE06": 5.53}, "the_polar_phase's_r²SCAN+rVV10_polarisation_across_the_film_uC_per_cm2": 54.3, "its_PBEsol_optical_permittivity": 5.43}, "the_electrodes": {"crystal": "rock-salt TiC", "face": "Ti-ended TiC(111)", "r²SCAN+rVV10_bulk_a_b_c_A": [4.319, 4.319, 4.319], "principal_strains_to_fit_the_film_percent": [-0.4, -0.6], "atomic_planes": 7, "atoms_in_its_first_plane": {"Ti": 10}}, "on_switching": {"about": "The downward state is the upward one inverted. Each polarity has its own lowest interfaces, so these include any change in their bonding or registry, which a real electrode may not follow. The effective screening length is ε₀ times the barrier's change over the displacement field's, and is negative where that bonding outweighs the imperfect screening.", "either_electrode": {"electron_barrier_with_the_polarisation_pointing_away_less_towards_it_eV": {"r²SCAN+rVV10": 0.13, "PBEsol": 0.11, "LDA": 0.11, "RPBE": 0.12, "TASK": 0.16, "the_methods_agree_in_sign": "yes", "PBEsol_on_a_finer_k-mesh": 0.11, "r²SCAN+rVV10_with_spin": 0.13}, "r²SCAN+rVV10_effective_screening_length_A": 0.011}}, "polarised_upwards": {"outcome": "It stays polar, with 98% of the bulk's polarisation across its middle, though at a face it became distorted.", "between_the_outermost_cation_planes_A": 17.47, "barriers_at_the_bottom_and_top_eV": {"HSE06's edges on r²SCAN+rVV10's line-up": {"for_electrons": [0.94, 0.81], "for_holes": [4.6, 4.72]}, "r²SCAN+rVV10": {"for_electrons": [0.53, 0.4], "for_holes": [3.87, 4.0]}, "PBEsol": {"for_electrons": [0.46, 0.34], "for_holes": [3.38, 3.49]}, "LDA": {"for_electrons": [0.44, 0.33], "for_holes": [3.35, 3.46]}, "RPBE": {"for_electrons": [0.47, 0.34], "for_holes": [3.47, 3.59]}, "TASK": {"for_electrons": [0.61, 0.45], "for_holes": [4.49, 4.66]}, "PBEsol_on_a_finer_k-mesh": {"for_electrons": [0.45, 0.35], "for_holes": [3.38, 3.49]}, "r²SCAN+rVV10_with_spin": {"for_electrons": [0.53, 0.4], "for_holes": [3.87, 3.99]}}, "upward_field_in_the_film_MV_per_cm": {"r²SCAN+rVV10": -0.7, "PBEsol": -0.6, "LDA": -0.6, "RPBE": -0.7, "TASK": -0.9}, "r²SCAN+rVV10_in_the_middle": {"upward_polarisation_of_its_structure_at_no_field_uC_per_cm2": 53.1, "upward_displacement_field_uC_per_cm2": 52.7, "strain_across_the_film_percent": 0.1}, "r²SCAN+rVV10_cation_planes_from_the_bottom": {"height_A": [0.0, 2.49, 5.04, 7.58, 10.12, 12.66, 15.18, 17.47], "cations'_offset_above_their_layer's_anions_A": [null, 0.27, 0.28, 0.28, 0.28, 0.28, 0.18, null], "that_offset_in_the_bulk_A": [0.29, 0.29, 0.29, 0.29, 0.29, 0.29, 0.29, 0.29], "states_at_the_Fermi_level_per_eV_and_cation": [0.19, 0.026, 0.0047, 0.002, 0.0065, 0.071, 0.12, 0.32], "nearest_phase_of_each_pair_of_neighbouring_layers": ["polar upwards", "polar upwards", "polar upwards", "polar upwards", "polar upwards", "polar upwards", "distorted"], "cations'_mean_Bader_charge_e": [2.24, 2.67, 2.68, 2.68, 2.68, 2.64, 2.53, 1.98]}, "r²SCAN+rVV10_interfaces": {"bottom": {"outermost_cations_to_the_electrode's_first_plane_A": 2.95, "that_plane's_buckling_A": 0.07, "outermost_non-metals'_heights_beyond_those_cations_A": {"O": [1.64, 1.65, 1.71, 1.71, 1.75, 1.76]}, "contacts_from_the_film_to_the_electrode": [{"pair": "O–Ti", "per_nm2": 22.5, "shortest_and_mean_A": [2.09, 2.13]}, {"pair": "Zr–Ti", "per_nm2": 22.5, "shortest_and_mean_A": [3.24, 3.47]}], "Bader_charge_of_the_electrode's_nearer_half_e_per_nm2": 5.97, "outermost_non-metals'_mean_Bader_charges_e": {"O": -1.39}, "search": "PET-MAD relaxed 192 structures, and DFT tried 4. In J/m² over the chosen one they had 0.02, 0.00, 0.02, 0.02 in r²SCAN+rVV10, roughly, and -0.01, 0.00, 0.01, 0.03 on PET-MAD."}, "top": {"outermost_cations_to_the_electrode's_first_plane_A": 2.72, "that_plane's_buckling_A": 0.12, "outermost_non-metals'_heights_beyond_those_cations_A": {"O": [1.28, 1.29, 1.29, 1.33, 1.5, 1.57]}, "contacts_from_the_film_to_the_electrode": [{"pair": "O–Ti", "per_nm2": 22.5, "shortest_and_mean_A": [2.1, 2.21]}, {"pair": "Zr–Ti", "per_nm2": 23.8, "shortest_and_mean_A": [2.93, 3.32]}], "the_film_is_reconstructed_here": "Its atoms under the outermost cations lie up to 0.8 Å from the bulk's sites.", "Bader_charge_of_the_electrode's_nearer_half_e_per_nm2": 5.79, "outermost_non-metals'_mean_Bader_charges_e": {"O": -1.4}, "search": "PET-MAD relaxed 192 structures, and DFT tried 4. In J/m² over the chosen one they had 0.01, 0.05, 0.00, 0.09 in r²SCAN+rVV10, roughly, and -0.02, -0.01, 0.00, 0.04 on PET-MAD."}}, "r²SCAN+rVV10_structure": {"formula": "O96Zr48Ti40C30", "cell_A": [[5.269, 0.0, 0.0], [0.0, 15.177, 0.0], [-2.058, 1.468, 30.38]], "only_these_atoms_are_printed": "those from 0.7 Å inside the outermost cations' planes to 3.7 Å outside", "atoms_x_y_z_A": "Ti 3.55 12.62 -2.98; Ti 0.92 5.07 -2.97; Ti 0.86 11.16 -2.97; Ti 3.50 6.54 -2.96; Ti 0.87 14.11 -2.95; Ti 3.50 3.58 -2.94; Ti 3.60 9.65 -2.94; Ti 0.97 8.04 -2.93; Ti 3.59 0.44 -2.92; Ti 0.95 2.06 -2.91; O 1.79 12.63 -1.76; O 4.43 5.06 -1.75; O 1.80 6.56 -1.71; O 4.44 11.14 -1.71; O 1.73 3.59 -1.65; O 4.35 14.10 -1.64; Zr 2.44 7.69 -0.06; Zr 5.07 10.03 -0.06; Zr 5.08 0.02 -0.03; Zr 2.44 2.52 -0.02; Zr 2.47 12.65 0.08; Zr 5.10 5.07 0.09; Zr 2.18 5.18 17.31; Zr 5.11 12.53 17.43; Zr 2.55 10.11 17.49; Zr 5.04 2.30 17.50; Zr 5.08 7.75 17.55; Zr 2.50 0.09 17.57; O 0.74 0.65 18.76; O 0.80 6.35 18.76; O 3.36 1.87 18.76; O 3.35 8.06 18.81; O 0.61 3.49 18.98; O 3.22 4.99 19.04; Ti 4.11 9.50 20.14; Ti 1.58 7.99 20.15; Ti 1.46 11.09 20.15; Ti 4.14 0.46 20.16; Ti 4.07 12.57 20.17; Ti 1.42 14.15 20.18; Ti 4.10 6.50 20.22; Ti 1.49 1.96 20.22; Ti 4.12 3.51 20.25; Ti 1.48 4.97 20.26"}}, "run_times": ["r²SCAN+rVV10 relaxation of the film's bulk crystal in VASP (12 atoms): 608 s on 32 vCPUs (AMD EPYC).", "r²SCAN+rVV10, PBEsol, LDA, RPBE, TASK band edges of the film's bulk crystal in VASP (12 atoms): 92 s on 32 vCPUs (AMD EPYC).", "HSE06 band edges of the film's bulk crystal in VASP (12 atoms): 2,387 s on 32 vCPUs (AMD EPYC).", "r²SCAN+rVV10 Berry phases and PBEsol optical permittivity of the film's bulk crystal in VASP (12 atoms): 736 s on 32 vCPUs (AMD EPYC).", "r²SCAN+rVV10 relaxation of an electrode's bulk crystal in VASP (8 atoms): 642 s on 16 vCPUs (AMD EPYC).", "search for an interface's structure with the learned potential PET-MAD, 2 runs (142 atoms): 653 to 829 s each on 32 vCPUs (AMD EPYC, Intel Xeon).", "first relaxation of a capacitor with the learned potential PET-MAD, 8 runs (178 to 214 atoms): 18 to 25 s each on 8 vCPUs (Intel Xeon).", "r²SCAN+rVV10 relaxation of a capacitor in VASP, with steps from PET-MAD, 9 runs (178 to 214 atoms): 2,361 to 9,431 s each on 32 vCPUs (AMD EPYC, Intel Xeon).", "r²SCAN+rVV10 single point of a capacitor in VASP, with Bader charges by critic2 (214 atoms): 1,778 s on 32 vCPUs (Intel Xeon).", "PBEsol, LDA, RPBE single points of a capacitor in VASP (214 atoms): 2,338 s on 32 vCPUs (AMD EPYC).", "PBEsol single point of a capacitor in VASP (214 atoms): 2,464 s on 32 vCPUs (AMD EPYC).", "r²SCAN+rVV10 single point of a capacitor with spin in VASP (214 atoms): 6,054 s on 32 vCPUs (AMD EPYC).", "TASK single point of a capacitor in VASP (214 atoms): 1,651 s on 32 vCPUs (AMD EPYC).", "r²SCAN+rVV10 band edges and Berry phase of a crystal that repeats the film's middle in VASP (12 atoms): 104 s on 32 vCPUs (AMD EPYC)."]}